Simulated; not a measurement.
{"formula": "FeC4O4·2H2O", "space_group": "R-3", "property": "Bader charges", "method": {"name": "r²SCAN+U+rVV10 (U = 2.5 eV on Fe), with Bader's analysis of the density", "program": "our DFT code", "known_error": "In our tests on over 100 crystals, our DFT code's and VASP's mean charges of an element differed by 0.01 e in the median, and by about 0.3 e at most, in perchlorates, where our DFT code's match a calculation with all the electrons."}, "notes": ["A Bader charge is not an oxidation state: in a salt it's usually smaller, and in an alloy it also counts how the atoms share the space.", "Our own script averages the atoms' charges, and gives any maximum of the density on a bond between two like atoms of a non-metal or metalloid to those atoms.", "The remaining notes are on the crystal's structure and ground state.", "In our tests on oxides, the gap in r²SCAN with a U missed measured ones by 0.5 eV on average, and was about as often too wide as too narrow.", "r²SCAN+U+rVV10 can choose the wrong magnetic order, or give one to a crystal that really has none."], "caution": "The crystal's structure or ground state is in some doubt; see the notes after the results.", "structure": {"cell": {"a": 11.507, "c": 14.278}, "sites": [["Fe", "9d", 0.5, 0, 0.5], ["H", "18f", 0.0239, 0.2267, 0.039], ["H", "18f", 0.0626, 0.1718, 0.1297], ["C", "18f", 0.0296, 0.4324, 0.9791], ["C", "18f", 0.0571, 0.5647, 0.9468], ["O", "18f", 0.0125, 0.8336, 0.9067], ["O", "18f", 0.0168, 0.6184, 0.3785], ["O", "18f", 0.0251, 0.8187, 0.2156]], "relaxed_in": "r²SCAN+U+rVV10 (U = 2.5 eV on Fe)", "starting_structure": "a measured one from the Crystallography Open Database"}, "values": {"mean_charges_e": {"Fe": 1.58, "H": 0.65, "C": 0.87, "O": -1.27}, "mean_basin_volumes_Å3": {"Fe": 9.7, "H": 1.7, "C": 8.1, "O": 16.8}}, "ground_state": {"method": "r²SCAN+U+rVV10", "program": "our DFT code", "energy_above_hull_meV_per_atom": 213, "magnetic_order": "ferrimagnetic", "kind_of_order_is_decided_in_this_method": false}, "notes_on_the_results": {"notes": ["The basins leave out 18% of the cell, where the density is under 0.001 electrons per bohr³.", "The remaining notes are on the crystal's structure and ground state.", "The magnetic order is undecided, since the lowest states are too close to rank with confidence.", "The gap depends on the order: in r²SCAN+U+rVV10 and on the same k-points, another state, with opposed spins and no net moment, has a gap that is 0.18 eV wider."]}, "run_times": {"this_property": ["Our DFT code, r²SCAN+U+rVV10 single point with Bader charges (45 atoms, 100 k-points, spin-polarised): 2.9 min on 16 vCPUs (AMD EPYC)."]}}